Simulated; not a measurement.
{"formula": "CaPtH3", "space_group": "C2/c", "property": "refractive index and optical absorption", "method": {"name": "r²SCAN by independent particles, moved to HSE06's gap, without excitons, local fields, phonons or spin–orbit coupling", "program": "dft", "known_error": "In our tests on 54 crystals with direct gaps over 1.2 eV, it missed the refractive index measured below the gap by 3% on average, while Abbe numbers were about a quarter too high, and absorption near the edge was often only half the measured."}, "notes": ["If p, d or f levels of Pt form a band edge, spin–orbit coupling mixes them, which can shrink the spread between polarisations.", "The onsets share the error of HSE06's gap. In our tests on nine compounds of Pd, Pt or Ir without moments, none an oxide, fluoride or chloride, HSE06 missed the measured gap by 0.3 eV on average, either way.", "Coordinates of k are in the reciprocal axes of the conventional cell.", "The remaining notes are on the crystal's structure and ground state.", "The gap in r²SCAN is typically 20 to 30% too narrow, by our tests.", "With spin–orbit coupling a gap in r²SCAN is usually too narrow, so it needn't be nearer the real one than the gap without."], "caution": "Some of these results are doubtful; see the notes after them.", "values": {"refractive_index_at_long_wavelengths": 2.87, "electronic_permittivity": 8.22, "refractive_index_at_589_nm": 3.48, "refractive_index_at_589_nm_by_polarisation": {"at 5° from a": 3.18, "along b": 3.44, "nearly perpendicular to the ab plane": 3.79}, "birefringence_at_long_wavelengths": 0.171, "birefringence_at_589_nm": 0.61, "abbe_number": null, "onset_of_direct_absorption_at_1_per_μm_eV": 2.2, "onset_above_band_gap_eV": 0.08, "onset_of_direct_absorption_at_10_per_μm_eV": 2.48, "direct_absorption_at_589_nm_per_μm": 0, "efficiency_of_an_ideal_solar_cell_0.5_μm_thick_by_direct_absorption_percent": 17.8}, "structure": {"cell": {"a": 7.669, "b": 9.667, "c": 6.543, "beta": 110.87}, "sites": [["Ca", "4e", 0, 0.0909, 0.25], ["Ca", "4e", 0, 0.6617, 0.25], ["Pt", "8f", 0.1868, 0.3725, 0.3055], ["H", "8f", 0.0825, 0.1179, 0.6283], ["H", "8f", 0.1744, 0.2503, 0.122], ["H", "8f", 0.1878, 0.4862, 0.4927]], "relaxed_in": "r²SCAN", "starting_structure": "a calculated one from the Alexandria database"}, "ground_state": {"method": "r²SCAN", "program": "dft", "energy_above_hull_meV_per_atom": 0, "magnetic_order": "none"}, "notes_on_the_results": {"notes": ["Every transition is moved up by 0.53 eV, which makes the least direct gap 2.15 eV, as in HSE06. The band gap in HSE06 is 2.13 eV, and without phonons nothing is absorbed between the two.", "The transition across r²SCAN's least direct gap, at the zone-boundary point k = (0, 1, 0), is allowed: its Kane energy 2|p|²/m is 1.86 eV, as a mean over polarisations.", "Some polarisation reaches 1 per μm at 2.15 eV, and at 2.68 eV all of them do, a spread of 0.53 eV. The first polarisation lies perpendicular to the ab plane and the last along a, 88° apart.", "Up to 9 eV, the mean ε₂, smoothed by 0.1 eV, has peaks of 16 at 3.1 eV and 4.5 at 6.4 eV.", "The mean index rises by 0.8621 from 656 to 486 nm, for an Abbe number of 2.9, which doesn't count, since the crystal absorbs at or near those wavelengths.", "Sunlight (AM1.5G) offers 12.0 mA/cm² above the band gap of 2.13 eV, of which a film 500 nm thick on a mirror, with no reflection at its front, absorbs 10.6. With only the radiative loss of a perfect absorber with that gap, a film's efficiency would be 17.8%.", "Spin–orbit coupling, which is left out, narrows the least direct gap by 0.12 eV, and may move the onsets by as much. The absorption at 589 nm could then be much stronger."]}, "run_times": {"this_property": ["HSE06 single point with band energies (20 atoms, 45 k-points, bands at 9 k-points): 22 s on 16 vCPUs (Intel Xeon).", "r²SCAN single point with independent-particle optics (20 atoms, 84 k-points, 155 bands, k·p interpolation between the k-points): 1.9 min on 4 vCPUs (Intel Xeon).", "r²SCAN single point with independent-particle optics (20 atoms, 84 k-points, 1 k-point for the optics, 68 empty bands): 28 s on 4 vCPUs (Intel Xeon).", "Together these used 15 vCPU-minutes."]}}